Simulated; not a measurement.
{"property": "migration barrier of a dopant or an impurity", "host": "SnO", "host_structure": "tetragonal", "guest": "Pt", "defect": "interstitial Pt", "charge": 0, "unpaired_electrons": 0, "choice_of_charge": "A rough first look in r²SCAN tried the charges +2, +1 and 0. This one was taken as the lowest of those over part of the gap. It needn't be the stable one at a given Fermi level.", "definition": "The highest point of the lowest path that was found on which the guest can travel without end in at least one direction, counted from the defect's lowest form (a form is a relaxed local minimum), at a fixed charge and spin. As for diffusion in equilibrium, the path needn't pass through that form, though a guest that starts there has to get out of it first. The guest may take a host atom's site while that atom stays beside it (within 3.3 Å for the lowest form, unless the path has a lower one, and about 4.7 Å on the way, or 0.3 Å more in the larger cell). It leaves out the energy to form the defect, and any trapping at others.", "method": "Plane-wave PAW DFT in our DFT code, on the host's r²SCAN lattice, with the supercell fixed and all atoms free. Forms were relaxed from many starts and joined by climbing-image elastic bands, in r²SCAN at 420 eV, in 64 sites with one mean-value k-point. The search then went on from its low forms and hops in 216 sites with one mean-value k-point. In all it took 72 relaxations and 51 bands in r²SCAN. r²SCAN's barrier is from single points on the deciding structures, at 520 eV with 2×2×2 k-points. HSE06's adds to each of those the change from r²SCAN to HSE06 in the 64-site cell, where both relaxed the forms and the bands. HSE06 had no search of its own. The barrier has no spin polarisation. Single points at 420 eV, with the searches' k-points, then tested the lowest form and the highest saddle against r²SCAN's triplet and, if that lay under 2.5 eV above, against a start with opposite spins. Warnings about magnetism can come from those. There is no zero-point, thermal, spin–orbit or added dispersion term.", "known_errors": "Against measured barriers of interstitials, r²SCAN missed 13 in covalent semiconductors, mostly silicon, by 0.11 eV on average (at worst 0.75 too low); 5 of H, Li and He in TiO₂, SnO₂ and In₂O₃ by 0.42 eV on average (at worst 1.15 too low); and 10 loosely measured ones, most in nitrides, by 0.43 eV on average (at worst 1.15 too low). HSE06 did about as well. None was of a halogen or in HfO₂, ZrO₂ or Al₂O₃, and a measured barrier can include trapping or be along a harder direction. The search can miss a lower form or path. A second one, with other random starts and twice the effort, moved 3 of 97 barriers by over 0.1 eV. VASP, on the same structures, came within 0.02 eV of 18 r²SCAN barriers of closed-shell defects in hosts with a gap, on average, and 0.11 at worst.", "migration_barrier_eV": {"r2SCAN": 0.53, "HSE06": 0.58}, "r2SCAN_barrier_is_for_travel": "within the (0 0 1) plane", "directions": {"about": "These are r²SCAN's as relaxed, and those by extent count from form A. Directions and planes are in the conventional cell, and stand for their equivalents, which together may span more dimensions than one path does. All but the lowest had a lighter search, and so are upper bounds.", "r2SCAN_barriers_by_extent_of_travel_eV": {"within the (0 0 1) plane": 0.53, "in all three dimensions": 2.59}}, "path": {"about": "Structures and energies here are r²SCAN's as relaxed, before the final single points, and energies count from form A. A letter stands for all of a form's copies by symmetry, and a hop may be taken either way. Up to five of the lowest forms are listed, with those on the path. Other atoms than those named may lie well off their sites.", "forms": {"A": {"r2SCAN_energy_eV": 0.0, "is": "Pt between the sites. Nearest to the guest are 4 Sn at 2.51 Å."}, "B": {"r2SCAN_energy_eV": 0.58, "is": "Pt between the sites. Nearest to the guest are 1 O at 2.35 Å and 4 Sn at 2.52 to 2.60 Å."}, "C": {"r2SCAN_energy_eV": 0.73, "is": "Pt between the sites. Nearest to the guest are 1 Sn at 2.42 Å, 4 Sn at 2.80 to 2.81 Å and 4 O at 2.90 Å."}, "D": {"r2SCAN_energy_eV": 2.38, "is": "Pt 1.0 Å from a site of O, with a displaced O atom 2.0 Å from it. Nearest to the guest are 2 O at 1.98 to 2.08 Å."}}, "hops": [{"hop": 1, "between": ["A", "A"], "largest_moves": "Pt by 2.7 Å", "r2SCAN_energies_along_it_eV": [0.0, 0.09, 0.32, 0.53, 0.32, 0.09, 0.0], "is_the_highest": true}], "a_sequence_of_hops_that_repeats": [1], "at_the_highest_saddle": "Nearest to the guest are 2 Sn at 2.45 Å."}, "r2SCAN_as_relaxed_by_sites_in_the_supercell_eV": {"64": 0.47, "216": 0.53, "64, for the larger cell's form and saddle": 0.47}, "structures": {"about": "The cells are the host's r²SCAN ones. The atoms are those within 4.5 Å of the guest, in Å from it, as r²SCAN relaxed them. The saddle needn't lie beside the lowest form.", "space_group": "P4/nmm (129)", "conventional_cell_ang": [[3.808, 0.0, 0.0], [0.0, 3.808, 0.0], [0.0, 0.0, 4.94]], "supercell_ang": [[-11.423, 11.423, 0.0], [-11.423, -11.423, 0.0], [11.423, 0.0, 14.819]], "lowest_form": ["Pt 0.00 0.00 0.00", "Sn 1.77 0.00 -1.78", "Sn 0.00 -1.77 1.78", "Sn -1.77 0.00 -1.78", "Sn 0.00 1.78 1.78", "O 0.00 0.00 3.18", "O 0.00 0.00 -3.19", "O 1.93 -1.88 2.77", "O 1.93 1.89 2.77", "O 1.88 -1.93 -2.78", "O 1.88 1.94 -2.77", "O -1.94 -1.88 2.77", "O -1.89 -1.93 -2.77", "O -1.88 1.94 -2.77", "O -1.94 1.89 2.77", "Sn 3.73 -1.87 1.44", "Sn 3.73 1.88 1.44", "Sn 1.87 -3.74 -1.44", "Sn -1.88 -3.74 -1.44", "Sn -3.74 -1.87 1.44", "Sn 1.87 3.74 -1.44", "Sn -3.74 1.88 1.44", "Sn -1.88 3.74 -1.44", "Sn 2.02 0.00 3.97", "Sn 0.00 -2.02 -3.97", "Sn 0.00 2.02 -3.97", "Sn -2.03 0.00 3.97"], "highest_saddle": ["Pt 0.00 0.00 0.00", "Sn 1.01 -1.01 -1.99", "Sn -1.02 1.02 1.99", "Sn 2.59 0.92 1.45", "Sn -0.92 -2.59 1.45", "Sn -2.60 -0.92 -1.46", "Sn 0.92 2.60 -1.46", "O 0.92 1.02 2.97", "O -1.02 -0.92 2.97", "O -0.92 -1.01 -2.97", "O 1.01 0.92 -2.97", "O 2.78 -0.91 2.62", "O 0.91 -2.78 2.63", "O -2.79 0.92 -2.63", "O -0.92 2.79 -2.63", "Sn 2.77 -2.77 1.39", "Sn -2.77 2.78 -1.40", "O 1.01 -2.93 -2.81", "O 2.93 -1.00 -2.81", "O -2.93 1.01 2.80", "O -1.01 2.93 2.80", "Sn 0.99 -0.99 3.94", "Sn -0.99 0.99 -3.94"]}, "warnings_in_any_run_including_those_set_aside": {"cutoff_below_recommended": "The cutoff of 420 eV is below the recommended 500 eV.", "lost_moment": "An atom or the cell lost its initial magnetic moment.", "changed_spin": "The magnetic moment of an atom or the cell changed by 0.1 Bohr magnetons between two SCF runs.", "barrier_in_doubt": "The path is highest at an end point, so it has no barrier, to the accuracy of force_tolerance.", "neb_end_point": "The first end point is at least 1.654 eV higher than another geometry on the same side of the energy maximum, so the barrier from this end point is underestimated.", "neb_electronic_states": "The barrier may be based on energies from two different electronic states.", "gap_may_close": "The band gap may be spurious or overestimated because this calculation uses exact exchange with too few k-points.", "no_starting_moments": "The calculation may have missed a lower-energy magnetic state."}, "run_times": ["a first look at one charge, with several r²SCAN relaxations side by side, in our DFT code (65 atoms): 345 s on 16 vCPUs (AMD EPYC).", "a stretch of the search, which is many r²SCAN relaxations and elastic bands, in our DFT code, 4 runs (65 to 217 atoms): 2,985 to 6,431 s each on 16 vCPUs (AMD EPYC).", "r²SCAN single point, in our DFT code, 2 runs (65 atoms): 15 to 17 s each on 16 vCPUs (AMD EPYC).", "r²SCAN single point, at the higher cutoff and on the finer mesh, in our DFT code, 2 runs (217 atoms): 373 to 403 s each on 16 vCPUs (AMD EPYC).", "relaxations in r²SCAN and then in HSE06, in our DFT code (65 atoms): 77 s on 16 vCPUs (AMD EPYC).", "elastic bands in r²SCAN and then in HSE06, with their ends' relaxations, in our DFT code (65 atoms): 371 s on 16 vCPUs (AMD EPYC).", "HSE06 single point, in our DFT code (65 atoms): 56 s on 16 vCPUs (AMD EPYC).", "r²SCAN single points that test a closed shell against spin-polarised states, in our DFT code (217 atoms): 787 s on 16 vCPUs (AMD EPYC).", "r²SCAN and HSE06 single points that test a closed shell against spin-polarised states, in our DFT code, 2 runs (65 atoms): 369 to 380 s each on 16 vCPUs (AMD EPYC)."]}